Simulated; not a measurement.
{"formula": "Li6O(PO4)Cl", "space_group": "F-43m", "property": "elastic stiffness", "method": {"name": "r²SCAN, from the stresses under strains of about 1% with the atoms relaxed, at 0 K", "program": "dft", "known_error": "In our tests of r²SCAN on semiconductors and insulators without moments, the bulk modulus was typically 6% from the measured one (167 crystals), and the shear modulus 4%, mostly too high (57)."}, "notes": ["The constants are the independent ones, in Voigt's notation.", "The first three moduli are a polycrystal's, as Hill's means of Reuss's and Voigt's bounds, and they give the sound speeds and the Debye temperature. The hydrostatic bulk modulus is a single crystal's, in the limit of zero pressure. The minimum conductivity is Cahill's estimate of what vibrations alone would carry in the same solid fully disordered, at high temperature, and isn't the crystal's.", "An elastically stable crystal can still have unstable vibrations.", "The remaining notes are on the crystal's structure and ground state.", "The gap in r²SCAN is typically 20 to 30% too narrow, by our tests."], "structure": {"cell": {"a": 8.207}, "sites": [["Li", "24f", 0.2334, 0, 0], ["P", "4c", 0.25, 0.25, 0.25], ["O", "4a", 0, 0, 0], ["O", "16e", 0.3586, 0.3586, 0.3586], ["Cl", "4d", 0.75, 0.75, 0.75]], "relaxed_in": "r²SCAN", "starting_structure": "a calculated one from the Materials Project"}, "values": {"bulk_modulus_GPa": 65.6, "shear_modulus_GPa": 29.2, "young_modulus_GPa": 76.2, "poisson_ratio": 0.31, "elastically_stable": true, "elastic_constants_GPa": {"C11": 108, "C12": 44.4, "C44": 27.6}, "density_g_per_cm3": 2.26, "hydrostatic_bulk_modulus_GPa": 65.6, "bulk_modulus_bounds_GPa": [65.6, 65.6], "shear_modulus_bounds_GPa": [29.1, 29.2], "universal_anisotropy_index": 0.03, "bulk_over_shear_modulus": 2.25, "young_moduli_along_x_y_z_GPa": [81.9, 81.9, 81.9], "linear_compressibilities_along_x_y_z_per_TPa": [5.09, 5.09, 5.09], "longitudinal_sound_speed_km_per_s": 6.8, "transverse_sound_speed_km_per_s": 3.59, "mean_sound_speed_km_per_s": 4.02, "debye_temperature_K": 544, "minimum_lattice_thermal_conductivity_W_per_m_K": 1.6}, "ground_state": {"method": "r²SCAN", "program": "dft", "energy_above_hull_meV_per_atom": 5, "magnetic_order": "none"}, "run_times": {"this_property": ["r²SCAN relaxation in a fixed cell for the elastic constants, 3 runs (13 atoms, 5×5×5 k-mesh): from 7 s (1 step) to 35 s (7 steps) on 4 vCPUs (AMD EPYC), summing to 72 s."]}}